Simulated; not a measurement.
{"formula": "MgIr", "space_group": "Cmmm", "property": "optical response and colour of a metal", "method": {"name": "r²SCAN", "program": "dft", "known_error": "In our tests on 21 metals, its reflectance near 633 nm missed the measured one by 4 percentage points in the median, but by 19 to 28 in copper, TiN and AuAl₂, and in an earlier test by 38 in VN."}, "notes": ["The spectrum is that of independent particles, without local fields or spin–orbit coupling. The free electrons' damping isn't calculated, but taken as 0.1 eV. The transitions between bands are smeared by 0.1 eV, and their lifetimes, which would smooth peaks and dips, are left out.", "A reflectance is a flat surface's at normal incidence, and the colour is that of its mirror reflection in daylight. They and ε are means over polarisations. The film is free-standing and has that mean ε, and the sunlight is AM1.5G. The sphere is far smaller than the wavelength, and a value for a range is a mean over photon energy.", "The lowest plasmon is taken as the first energy at which ε₁ rises through zero with an ε₂ under 2, or under 5 if that zero is sharp. The strongest peak of energy loss can lie far higher. Over 8 eV ε₁ often grazes zero, so the plasmon can be many eV wide, and another zero could have counted. Its energy hasn't been tested against measurement."], "caution": "The crystal's structure or ground state is in some doubt; see the notes after the results.", "values": {"unscreened_plasma_energy_of_free_electrons_eV": 4.23, "least_unscreened_plasma_energy_over_polarisations_eV": 3.22, "polarisation_of_plasmon_and_onset": "along a", "lowest_plasmon_eV": 17.24, "interband_onset_eV": null, "reflectance_percent": {"450 nm": 52, "550 nm": 55, "633 nm": 59, "650 nm": 59}, "permittivity_at_633_nm": {"ε1": -3.2, "ε2": 20}, "interband_ε2": {"0.5 eV": 40, "0.75 eV": 37, "1 eV": 41, "1.25 eV": 38, "1.5 eV": 26, "2 eV": 20, "3 eV": 12, "5 eV": 8.4}, "plasmonic_quality_−ε1/ε2_at_633_nm": 0.16, "colour_CIELAB": {"L*": 79, "a*": 1, "b*": 3, "C*": 3}, "sunlight_absorbed_by_an_opaque_piece_percent": 41, "daylight_through_a_10_nm_film_percent": 24, "width_of_hyperbolic_range_eV": 0.0, "absorption_of_a_small_sphere_in_water_um2_per_um3": {"400 to 700 nm": 16, "700 to 1350 nm": 4.6}, "mean_interband_ε2_from_800_to_2500_nm": 37}, "structure": {"cell": {"a": 3.021, "b": 13.687, "c": 4.379}, "sites": [["Mg", "2a", 0, 0, 0], ["Mg", "4j", 0, 0.1568, 0.5], ["Ir", "2c", 0.5, 0, 0.5], ["Ir", "4i", 0, 0.3276, 0]], "relaxed_in": "r²SCAN", "starting_structure": "a calculated one from the Alexandria database"}, "ground_state": {"method": "r²SCAN", "program": "dft", "energy_above_hull_meV_per_atom": 92, "magnetic_order": "none"}, "notes_on_the_results": {"notes": ["The free electrons' plasma energy is 4.23 eV (5.4 along a, 3.2 along b and 3.8 along c). The plasmon is given for light polarised along a, where the crystal conducts best. That polarisation's ε₁ first rises through zero at 0.92 eV, but with an ε₂ of 33 that is too damped to count as a plasmon. The lowest zero that is sharp, or has little loss, is the plasmon at 17.24 eV.", "Up to 8 eV, the mean ε₂ of the transitions between bands has a local peak of 43 at 1.1 eV. For light polarised along a, the ε₂ of the transitions between bands is already over 1 at 0.3 eV, the lowest energy that is looked at, so no onset is given. A clear window, in which it stays under 1 just above the plasmon, is looked for only where the plasmon lies under 5 eV.", "At 633 nm, by axis, ε is −12 + 22i along a, −5.5 + 18i along b and 7.8 + 21i along c. Depending on the polarisation, it reflects 67% along a, 59% along b and 50% along c, a contrast of 17 points.", "The absorption of a small sphere of it in water has no strong, clear peak between 0.5 and 5 eV, but rises to 57 μm² per μm³ by 5 eV. The sphere's plasmon needs ε₁ near −3.5 and a small ε₂.", "From 1.36 eV to 2.37 eV, ε₁ is negative for one polarisation and positive for another, and that is the widest of several such stretches. But to count as hyperbolic it has to be larger in size than ε₂ in both, and no such range is 0.05 eV wide. Within that stretch it comes nearest at 1.92 eV, where ε is −12 + 24i along a, −6.0 + 19i along b and 7.8 + 20i along c.", "The remaining notes are on the crystal's structure and ground state.", "The crystal lies 92 meV per atom above another structure of this formula, one from the Materials Project in space group Cmce."]}, "run_times": {"this_property": ["r²SCAN single point with independent-particle optics (6 atoms, 750 k-points, 86 bands, k·p interpolation between the k-points): 96 s on 4 vCPUs (Intel Xeon)."]}}